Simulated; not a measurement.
{"formula": "CsKPdCl6", "space_group": "P312", "property": "refractive index and optical absorption", "method": {"name": "r²SCAN+rVV10 by independent particles, moved to HSE06's gap, without excitons, local fields, phonons or spin–orbit coupling", "program": "dft", "known_error": "In our tests on 54 crystals with direct gaps over 1.2 eV, it missed the refractive index measured below the gap by 3% on average, while Abbe numbers were about a quarter too high, and absorption near the edge was often only half the measured."}, "notes": ["If this gap lies between the filled and the empty d levels of Pd, excitations within that shell can absorb light far below it.", "The onsets share the error of HSE06's gap. We have no test on such crystals, and in our tests on nine compounds of Pd, Pt or Ir without moments, none an oxide, fluoride or chloride, HSE06 missed the measured gap by 0.3 eV on average, either way.", "Coordinates of k are in the reciprocal axes of the conventional cell.", "The remaining notes are on the crystal's structure and ground state.", "In our tests on compounds of Rh, Ir, Pd, Pt or Au with oxygen or a halogen, the gap in r²SCAN+rVV10 was typically 30 to 50% narrower than HSE06's, which may itself be too wide."], "structure": {"cell": {"a": 7.36, "c": 6.611}, "sites": [["Cs", "1a", 0, 0, 0], ["K", "1d", "1/3", "2/3", 0.5], ["Pd", "1f", "2/3", "1/3", 0.5], ["Cl", "6l", 0.4114, 0.0749, 0.7057]], "relaxed_in": "r²SCAN+rVV10", "starting_structure": "a calculated one from the Alexandria database"}, "values": {"refractive_index_at_long_wavelengths": 1.81, "electronic_permittivity": 3.28, "refractive_index_at_589_nm": 1.92, "birefringence_at_long_wavelengths": 0.002, "birefringence_at_589_nm": 0.005, "abbe_number": 8.1, "onset_of_direct_absorption_at_1_per_μm_eV": 3.01, "onset_above_band_gap_eV": 0.12, "onset_of_direct_absorption_at_10_per_μm_eV": 3.3, "direct_absorption_at_589_nm_per_μm": 0, "efficiency_of_an_ideal_solar_cell_0.5_μm_thick_by_direct_absorption_percent": 4.5}, "ground_state": {"method": "r²SCAN+rVV10", "program": "dft", "energy_above_hull_meV_per_atom": 139, "magnetic_order": "none"}, "notes_on_the_results": {"notes": ["Every transition is moved up by 1.02 eV, which makes the least direct gap 2.92 eV, as in HSE06. The band gap in HSE06 is 2.89 eV, and without phonons nothing is absorbed between the two.", "The transition across r²SCAN+rVV10's least direct gap, at a point near k = (0.67, −0.33, 0.06), is forbidden or nearly so: its Kane energy 2|p|²/m is under 0.01 eV. The first transition at that point whose mean Kane energy is 1 eV or more lies 2.18 eV higher.", "Up to 10 eV, the mean ε₂, smoothed by 0.1 eV, has peaks of 5.5 at 3.7 eV and 16 at 5.3 eV.", "Sunlight (AM1.5G) offers 2.5 mA/cm² above the band gap of 2.89 eV, of which a film 500 nm thick on a mirror, with no reflection at its front, absorbs 1.9. With only the radiative loss of a perfect absorber with that gap, a film's efficiency would be 4.5%."]}, "run_times": {"this_property": ["HSE06 single point with band energies (9 atoms, 36 k-points, bands at 6 k-points): 27 s on 16 vCPUs (Intel Xeon).", "r²SCAN+rVV10 single point with independent-particle optics (9 atoms, 80 k-points, 98 bands, k·p interpolation between the k-points): 49 s on 4 vCPUs (Intel Xeon).", "r²SCAN+rVV10 single point with independent-particle optics (9 atoms, 80 k-points, 1 k-point for the optics, 24 empty bands): 35 s on 4 vCPUs (Intel Xeon).", "Together these used 13 vCPU-minutes."]}}